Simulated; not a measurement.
{"formula": "Ni2PdSi2", "space_group": "C2/m", "property": "electric field gradients and quadrupole couplings", "method": {"name": "r²SCAN", "program": "our DFT code", "known_error": "In our tests on 74 crystals, 83 quadrupole couplings of various elements lay typically 10% from the measured ones, and within 25% four times in five, though small ones can be far off."}, "notes": ["The gradients are for atoms at rest. Vzz is the tensor's principal value of largest size. A coupling is the size of eQVzz/h, for the isotope's tabulated quadrupole moment Q (Stone, IAEA, INDC(NDS)-0833, 2021). A site's number counts its element's sites in the structure's order.", "The gradient at Pd is what is left of large parts that cancel. In our repeats of gradients over 0.3 × 10²¹ V/m² that passed our other checks, our DFT code's and VASP's sizes differed by over a quarter at 3 of 36 sites of Pd and 12 of 55 of Pt."], "caution": "Some of these results are doubtful; see the notes after them.", "values": {"sites": {"Ni1": {"Vzz_1e21_V_per_m2": 2.73, "asymmetry": 0.99, "isotope": "61Ni", "quadrupole_coupling_size_MHz": 10.7, "highest_NQR_line_MHz": 6.17}, "Ni2": {"Vzz_1e21_V_per_m2": 4.04, "asymmetry": 0.06, "Vzz_axis": "at 31° to its shortest bond (to Si)", "isotope": "61Ni", "quadrupole_coupling_size_MHz": 15.8, "highest_NQR_line_MHz": 7.91}, "Pd": {"Vzz_1e21_V_per_m2": 4.88, "asymmetry": 0.52, "isotope": "105Pd", "quadrupole_coupling_size_MHz": 77.9, "highest_NQR_line_MHz": 22.3}, "Si1": {"Vzz_1e21_V_per_m2": -3.78, "asymmetry": 0.75}, "Si2": {"Vzz_1e21_V_per_m2": -2.77, "asymmetry": 0.92}}}, "structure": {"cell": {"a": 12.19, "b": 2.86, "c": 8.39, "beta": 123.6}, "sites": [["Ni", "4i", 0.0315, 0, 0.1837], ["Ni", "4i", 0.2515, 0, 0.6216], ["Pd", "4i", 0.3403, 0, 0.1952], ["Si", "4i", 0.3732, 0, 0.9385], ["Si", "4i", 0.4195, 0, 0.5532]], "relaxed_in": "r²SCAN", "starting_structure": "a calculated one from the Alexandria database"}, "ground_state": {"method": "r²SCAN", "program": "our DFT code", "energy_above_hull_meV_per_atom": 97, "magnetic_order": "none"}, "notes_on_the_results": {"notes": ["By Löwdin's projections, Ni1's d orbitals hold 8.91 electrons, and dxy + dx²−y² − (dxz + dyz)/2 − dz² is +0.09, with z along the axis of Vzz; Ni2's d orbitals hold 8.94 electrons, and dxy + dx²−y² − (dxz + dyz)/2 − dz² is +0.14, with z along the axis of Vzz. These counts move charge from anions to cations, so they compare only between sites with like neighbours, and to about 0.03 electron. A positive imbalance makes Vzz more positive, but uneven p orbitals, which aren't counted, often outweigh it.", "The gradient at Ni1 and Ni2 is less sure than the known error says. In our repeats of gradients over 0.3 × 10²¹ V/m² that passed our other checks, our DFT code's and VASP's sizes differed by over a quarter at 17 of 48 sites of Ni and 12 of 44 of Ir, against 4% of all others.", "At Pd, Si1 and Si2, a coarser mesh of k-points may change the gradient by up to a quarter, or by 0.04 × 10²¹ V/m² where it is small.", "Where the asymmetry is near 1, Vzz's sign and axis say little."]}, "run_times": {"this_property": ["Our DFT code, r²SCAN single point with electric field gradients, 2 runs (10 atoms): 31 s (1,701 k-points) and 72 s (3,200 k-points) on 16 vCPUs (Intel Xeon).", "Our DFT code, r²SCAN single point (10 atoms, 756 k-points): 19 s on 16 vCPUs (Intel Xeon).", "Together these used 33 vCPU-minutes."]}}